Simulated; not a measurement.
{"material": "amorphous SiO₂/largely crystalline HfO₂ with an oxide layer of 75% V and 25% Mg", "family": "dipole layers between amorphous silica and largely crystalline hafnia", "design": {"dopant": "Mg", "codopant": "V", "share": 75}, "added_cations_1e14_per_cm2": {"Mg": 1.81, "V": 5.44}, "method": "Learned potentials made this structure. NEP89 quenched the two films, and PET-MAD relaxed them, and then, with every mass set to 25 u, melted the middle of the stack at 5000 K, held it at 3200 K for 4.5 ps, cooled it to 1400 K in 9 ps and then to 100 K, and relaxed it. r²SCAN at 500 eV (PAW, Γ point, dipole correction) then relaxed it for up to 12 steps, towards 0.12 eV/Å. Atoms tagged 0 stayed where the potentials put them, and those tagged 2 moved as one body. The undoped stacks' and crystalline oxides' values were calculated beforehand in the DFT code, with the same PAW files. A threshold shift is the vacuum step of a blank, which is the same stack with a layer of HfO₂, less this stack's.", "check_against_measurements": "This method missed its check: for six elements, differences between mean shifts were 0.32 V off, where 0.25 was allowed and predicting no change gives 0.44. That supports a large change's direction, and not its size. The other quantities are unchecked. No measured shift was compared for V.", "limits": "There is no silicon channel, gate metal or fixed charge, and the layer was put at the interface by hand. The potentials have no explicit long-range electrostatics. PET-MAD's energies favour large dipoles more than r²SCAN's do, so it probably exaggerates differences between layers. The slab's free faces can set its gap. The melt's height is fixed by an assumed volume for each oxide, which the added thickness mostly repeats.", "note": "This is one small glass. Its step scatters from glass to glass by 0.6 to 1.2 V, depending on the layer, so only the mean of many is a prediction. A state's shares are as the DFT code divides it among the atoms, and another division would give other shares.", "zero_of_the_shifts": "The blank only adds HfO₂ to HfO₂, which should shift nothing, yet its vacuum step lies 0.26 ± 0.05 V from that of the stack with no layer, for an unknown cause. So the zero of these shifts is unsure by about that much, and those from the blank were mostly more negative than the measured ones. This layer's mean shift is negative from the blank and positive from the stack with no layer, so the calculation doesn't show which way it moves a threshold.", "threshold_shift_of_all_cells_V": {"mean": -0.154, "standard_error": 0.07, "cells": 122, "mean_from_the_stack_with_no_layer": 0.121}, "r2SCAN": {"vacuum_step_hafnia_less_silica_eV": -0.703, "slab_gap_eV": 1.875, "highest_filled_state_shares": {"O": 0.95, "Si": 0.0, "Hf": 0.04, "Mg": 0.0, "V": 0.0}, "lowest_empty_state_shares": {"O": 0.26, "Si": 0.0, "Hf": 0.03, "Mg": 0.0, "V": 0.71}, "threshold_shift_V": -0.045, "largest_force_left_eV_per_angstrom": 0.057, "dopants": {"Mg": {"effective_coordination_number": 4.33, "oxygen_bond_angstrom": 2.03, "share_of_its_oxygens_on_Si": 0.6, "share_of_its_oxygens_on_Hf": 0.6}, "V": {"effective_coordination_number": 3.84, "oxygen_bond_angstrom": 1.711, "share_of_its_oxygens_on_Si": 0.17, "share_of_its_oxygens_on_Hf": 0.78}}, "Si_O_Si_bridges": 42, "oxygens_on_one_Si": 12, "O_O_bonds": 0}, "structure_from_the_learned_potentials": {"cell_angstrom": [10.5, 10.5, 29.0], "elements": "O Si Si O Si Si O O O O O O O O Si Si O Si O O Si O Si O O O O O O O O O Si Si Si Si O Si O O O O O O O O O Si Si Si O O Si O Si Si Si O O Si O Si O O O O O O O O Si O O O O Hf O Hf Hf O O Hf O O Hf O O O O O O O O O Hf O O O O Hf Hf O Hf Hf Hf O O Hf O Hf O O Hf Hf Hf O Hf O Hf Hf O Hf O O O O O O O O O O O O Hf O O Hf O O Hf Hf O O O O O Mg V O O O V O O O O O O Mg O V O O V O V O V", "tags": "0011110101001001111010101000011110000011100111111000010001011110000010012121122121112112222211121212122112222122222112121111111221211112222112121111111111111111111111111", "positions_angstrom": [[3.792, 8.636, 7.604], [7.759, 6.128, 5.871], [9.773, 1.022, 9.333], [5.105, 9.736, 12.142], [10.447, 8.726, 8.826], [1.155, 8.731, 11.649], [2.529, 9.743, 5.675], [4.023, 5.175, 9.806], [0.84, 8.974, 7.478], [9.608, 7.352, 8.903], [9.82, 1.981, 8.006], [0.315, 0.647, 5.986], [0.964, 8.674, 10.049], [5.934, 2.507, 5.58], [5.158, 8.145, 8.345], [6.393, 0.333, 11.88], [8.088, 3.683, 11.824], [3.177, 1.178, 9.005], [4.557, 3.704, 11.991], [5.305, 6.587, 7.963], [4.683, 1.256, 15.652], [7.894, 6.068, 7.482], [4.703, 5.204, 11.272], [7.062, 10.428, 5.535], [6.54, 3.044, 9.647], [6.581, 5.103, 5.423], [7.075, 1.338, 7.733], [5.059, 8.904, 5.297], [7.426, 7.683, 5.462], [4.882, 8.36, 9.929], [2.795, 8.633, 11.773], [6.346, 0.463, 10.216], [7.372, 4.205, 10.42], [0.003, 4.905, 6.01], [1.467, 10.311, 6.76], [2.9, 5.617, 5.804], [6.392, 8.9, 7.602], [5.436, 4.038, 5.888], [0.243, 3.178, 11.341], [4.16, 6.229, 12.369], [8.837, 1.599, 10.548], [0.161, 3.307, 5.856], [8.515, 2.015, 5.684], [6.316, 5.288, 11.019], [0.452, 9.907, 12.432], [0.714, 0.979, 10.087], [2.633, 2.542, 9.768], [9.291, 2.555, 11.815], [6.127, 1.566, 9.023], [7.073, 1.446, 6.114], [10.377, 5.223, 7.609], [4.625, 1.343, 8.312], [3.629, 8.592, 5.968], [8.593, 4.909, 9.631], [6.535, 8.962, 5.964], [9.963, 1.967, 6.386], [4.356, 5.309, 8.228], [4.998, 9.904, 17.868], [9.2, 5.596, 5.289], [1.452, 2.193, 10.849], [3.398, 0.05, 10.149], [4.017, 9.3, 10.968], [9.419, 9.997, 8.942], [1.372, 5.433, 5.336], [4.016, 4.548, 5.217], [2.956, 5.472, 7.429], [5.168, 4.098, 7.503], [2.117, 0.875, 7.833], [9.354, 1.869, 13.28], [3.246, 7.139, 5.396], [9.157, 5.873, 8.462], [6.215, 1.738, 12.522], [4.362, 7.447, 23.783], [0.957, 3.563, 20.104], [0.865, 10.261, 23.738], [5.112, 7.953, 17.039], [2.572, 1.147, 19.341], [0.864, 3.641, 22.248], [4.365, 8.893, 22.261], [10.046, 6.031, 14.657], [6.116, 5.056, 21.767], [5.996, 5.918, 19.359], [7.922, 9.028, 20.159], [3.992, 3.4, 20.029], [4.363, 3.64, 22.25], [9.499, 10.213, 18.313], [2.345, 3.318, 17.84], [6.116, 10.306, 21.777], [0.863, 5.007, 23.723], [7.862, 10.261, 23.738], [7.866, 5.008, 23.723], [2.614, 5.055, 21.767], [5.152, 4.769, 14.656], [0.483, 7.331, 12.273], [2.949, 10.199, 17.995], [7.861, 2.203, 23.779], [5.49, 2.376, 16.467], [7.861, 7.448, 23.782], [8.448, 6.356, 19.483], [6.113, 6.303, 23.353], [6.188, 8.83, 14.14], [4.362, 2.201, 23.781], [0.864, 8.895, 22.264], [2.584, 7.427, 19.779], [9.901, 4.996, 19.588], [2.614, 2.526, 21.966], [9.614, 7.78, 21.972], [7.864, 8.894, 22.262], [9.612, 10.307, 21.782], [6.048, 9.721, 19.638], [6.113, 7.78, 21.97], [2.613, 10.307, 21.779], [9.613, 6.302, 23.353], [9.612, 1.06, 23.362], [2.613, 6.303, 23.353], [3.079, 8.107, 17.914], [8.409, 7.085, 15.63], [0.864, 2.203, 23.778], [9.609, 8.192, 19.403], [6.113, 1.056, 23.36], [4.185, 9.038, 20.183], [9.102, 2.403, 15.363], [4.629, 7.685, 14.981], [5.253, 5.946, 17.355], [9.56, 7.988, 17.304], [0.715, 6.487, 19.64], [3.343, 0.758, 16.416], [9.613, 2.528, 21.968], [4.368, 10.259, 23.735], [1.963, 7.337, 14.512], [4.365, 5.007, 23.724], [7.507, 3.408, 14.848], [6.196, 7.819, 18.781], [0.968, 8.868, 20.048], [3.607, 6.043, 14.318], [9.614, 5.055, 21.766], [6.112, 2.528, 21.967], [7.862, 3.642, 22.249], [2.614, 7.781, 21.971], [4.178, 6.241, 19.897], [6.2, 4.292, 16.3], [2.614, 1.058, 23.361], [8.33, 3.48, 19.982], [0.864, 7.447, 23.782], [7.783, 5.5, 16.506], [6.74, 1.186, 19.242], [6.284, 3.976, 18.504], [9.394, 10.25, 13.49], [9.988, 9.74, 16.82], [0.45, 3.126, 15.609], [2.393, 5.221, 15.96], [6.876, 8.468, 16.101], [1.322, 4.168, 16.694], [4.016, 2.13, 14.358], [2.487, 4.294, 13.514], [7.435, 7.326, 13.924], [1.144, 9.897, 16.94], [9.872, 8.611, 14.764], [5.512, 0.047, 15.0], [6.398, 3.466, 13.254], [9.273, 0.414, 15.595], [2.522, 2.838, 19.537], [2.288, 1.864, 12.217], [7.486, 9.943, 12.756], [0.366, 7.345, 14.024], [8.354, 2.569, 17.338], [7.417, 2.653, 18.76], [0.081, 4.82, 17.644], [3.331, 2.967, 13.061]]}, "structure_after_r2SCAN": {"cell_angstrom": [10.5, 10.5, 29.0], "elements": "O Si Si O Si Si O O O O O O O O Si Si O Si O O Si O Si O O O O O O O O O Si Si Si Si O Si O O O O O O O O O Si Si Si O O Si O Si Si Si O O Si O Si O O O O O O O O Si O O O O Hf O Hf Hf O O Hf O O Hf O O O O O O O O O Hf O O O O Hf Hf O Hf Hf Hf O O Hf O Hf O O Hf Hf Hf O Hf O Hf Hf O Hf O O O O O O O O O O O O Hf O O Hf O O Hf Hf O O O O O Mg V O O O V O O O O O O Mg O V O O V O V O V", "tags": "0011110101001001111010101000011110000011100111111000010001011110000010012121122121112112222211121212122112222122222112121111111221211112222112121111111111111111111111111", "positions_angstrom": [[3.792, 8.636, 7.604], [7.759, 6.128, 5.871], [9.788, 1.014, 9.32], [5.172, 9.737, 12.101], [10.463, 8.712, 8.824], [1.247, 8.674, 11.587], [2.529, 9.743, 5.675], [4.004, 5.152, 9.787], [0.84, 8.974, 7.478], [9.609, 7.349, 8.915], [9.82, 1.981, 8.006], [0.315, 0.647, 5.986], [1.038, 8.652, 9.993], [5.934, 2.507, 5.58], [5.158, 8.145, 8.345], [6.46, 0.324, 11.837], [8.107, 3.69, 11.787], [3.182, 1.173, 9.001], [4.606, 3.653, 11.904], [5.305, 6.587, 7.963], [4.8, 1.192, 15.547], [7.894, 6.068, 7.482], [4.732, 5.167, 11.224], [7.062, 10.428, 5.535], [6.539, 3.046, 9.629], [6.581, 5.103, 5.423], [7.075, 1.338, 7.733], [5.059, 8.904, 5.297], [7.426, 7.683, 5.462], [4.927, 8.363, 9.922], [2.876, 8.591, 11.735], [6.373, 0.457, 10.178], [7.386, 4.204, 10.386], [0.003, 4.905, 6.01], [1.467, 10.311, 6.76], [2.9, 5.617, 5.804], [6.392, 8.9, 7.602], [5.436, 4.038, 5.888], [0.254, 3.221, 11.26], [4.2, 6.205, 12.302], [8.834, 1.618, 10.495], [0.161, 3.307, 5.856], [8.515, 2.015, 5.684], [6.335, 5.304, 10.944], [0.549, 9.832, 12.386], [0.718, 0.974, 10.092], [2.635, 2.545, 9.74], [9.315, 2.575, 11.74], [6.128, 1.57, 9.014], [7.073, 1.446, 6.114], [10.377, 5.223, 7.609], [4.625, 1.343, 8.312], [3.629, 8.592, 5.968], [8.619, 4.881, 9.608], [6.535, 8.962, 5.964], [9.963, 1.967, 6.386], [4.356, 5.309, 8.228], [5.168, 9.862, 17.663], [9.2, 5.596, 5.289], [1.457, 2.208, 10.82], [3.416, 0.052, 10.149], [4.072, 9.308, 10.952], [9.438, 9.983, 8.956], [1.372, 5.433, 5.336], [4.016, 4.548, 5.217], [2.956, 5.472, 7.429], [5.168, 4.098, 7.503], [2.117, 0.875, 7.833], [9.447, 1.834, 13.161], [3.246, 7.139, 5.396], [9.157, 5.873, 8.462], [6.292, 1.72, 12.494], [4.577, 7.449, 23.534], [1.15, 3.547, 19.875], [1.08, 10.263, 23.489], [5.262, 7.903, 16.887], [2.759, 1.106, 19.181], [1.079, 3.644, 21.999], [4.58, 8.895, 22.012], [10.199, 5.966, 14.546], [6.331, 5.058, 21.518], [6.241, 5.889, 19.163], [8.132, 9.011, 19.922], [4.218, 3.361, 19.798], [4.578, 3.643, 22.002], [9.726, 10.165, 18.124], [2.49, 3.236, 17.664], [6.331, 10.308, 21.528], [1.078, 5.009, 23.474], [8.077, 10.263, 23.489], [8.081, 5.01, 23.474], [2.829, 5.057, 21.518], [5.296, 4.703, 14.508], [0.603, 7.246, 12.165], [3.107, 10.105, 17.886], [8.076, 2.205, 23.53], [5.672, 2.314, 16.298], [8.076, 7.45, 23.533], [8.626, 6.327, 19.287], [6.328, 6.305, 23.104], [6.326, 8.767, 14.016], [4.577, 2.203, 23.532], [1.079, 8.897, 22.015], [2.785, 7.323, 19.59], [10.081, 4.977, 19.365], [2.83, 2.528, 21.717], [9.829, 7.782, 21.723], [8.079, 8.896, 22.013], [9.828, 10.309, 21.533], [6.25, 9.683, 19.404], [6.328, 7.782, 21.722], [2.828, 10.31, 21.53], [9.828, 6.304, 23.104], [9.827, 1.062, 23.114], [2.828, 6.305, 23.104], [3.279, 8.014, 17.725], [8.541, 7.025, 15.488], [1.079, 2.205, 23.529], [9.82, 8.174, 19.21], [6.328, 1.058, 23.111], [4.374, 9.024, 19.936], [9.282, 2.371, 15.215], [4.777, 7.632, 14.844], [5.417, 5.892, 17.179], [9.724, 7.928, 17.135], [0.903, 6.444, 19.443], [3.472, 0.74, 16.353], [9.828, 2.53, 21.719], [4.583, 10.261, 23.486], [2.095, 7.307, 14.407], [4.58, 5.009, 23.475], [7.693, 3.398, 14.726], [6.405, 7.784, 18.574], [1.222, 8.847, 19.782], [3.737, 5.997, 14.256], [9.829, 5.057, 21.517], [6.327, 2.53, 21.718], [8.077, 3.644, 22.0], [2.829, 7.783, 21.722], [4.437, 6.235, 19.731], [6.359, 4.239, 16.16], [2.828, 1.06, 23.112], [8.529, 3.45, 19.78], [1.079, 7.449, 23.533], [7.932, 5.458, 16.402], [6.938, 1.14, 19.038], [6.472, 3.916, 18.33], [9.491, 10.224, 13.399], [10.182, 9.667, 16.624], [0.648, 3.064, 15.41], [2.589, 5.193, 15.861], [7.05, 8.439, 15.933], [1.501, 4.094, 16.52], [4.085, 2.082, 14.277], [2.577, 4.272, 13.43], [7.56, 7.241, 13.778], [1.339, 9.774, 16.728], [9.99, 8.545, 14.643], [5.589, -0.029, 14.872], [6.474, 3.446, 13.213], [9.455, 0.38, 15.439], [2.723, 2.785, 19.384], [2.284, 1.856, 12.182], [7.585, 9.923, 12.65], [0.504, 7.288, 13.913], [8.565, 2.524, 17.181], [7.609, 2.609, 18.581], [0.249, 4.764, 17.43], [3.39, 2.923, 12.995]]}, "run_times": ["melt and quench of 2 cells with the learned potential PET-MAD, 64 runs (169 atoms): 4,422 to 5,879 s each on 4 vCPUs (AMD EPYC).", "r²SCAN relaxation, 128 runs (169 atoms): 109 to 1,428 s each on 16 vCPUs (AMD EPYC, Intel Xeon).", "HSE06 single point, 4 runs (169 atoms): 686 to 1,022 s each on 16 vCPUs (AMD EPYC)."]}